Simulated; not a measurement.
{"formula": "Cd4As2I3", "space_group": "Pa-3", "property": "the gap and the moments in a hybrid functional", "method": {"name": "a hybrid functional, starting from the crystal as relaxed in r²SCAN+rVV10", "program": "dft", "settings": {"hybrid": "r2SCANh"}, "run_in": "r²SCANh", "as_run": ["The DFT code calculated the crystal as relaxed in r²SCAN+rVV10, with no atom moved, in r²SCANh, which has 10% exact exchange at every range, with the rest of exchange and correlation from r²SCAN."], "in_general": "Bands and any moments are made self-consistent in the hybrid from the ground state's magnetic order, with atoms held and without spin–orbit coupling. The less a crystal screens, the more exact exchange it needs. In our tests against 125 nonmagnetic solids' measured gaps, HSE06 was mostly nearer where PBE0 gave under 5 eV, which averaged 0.5 too wide. PBE0 was nearer above. Beyond 6.5 eV both fell short. The DFT code gives the levels and the moments, and our own scripts find the band edges among them.", "caveats": ["Spin–orbit coupling, which is left out, may narrow this gap. In our tests on 207 iodides, pooled over methods from PBE and r²SCAN to hybrids and G₀W₀, it took 0.2 eV off the gap in the median, and up to 0.5."]}, "notes": ["The DFT code calculated the crystal as relaxed in r²SCAN+rVV10, with no atom moved, in r²SCANh, which has 10% exact exchange at every range, with the rest of exchange and correlation from r²SCAN."], "structure": {"cell": {"a": 13.018}, "sites": [["Cd", "8c", 0.2174, 0.2174, 0.2174], ["Cd", "24d", 0.0003, 0.244, 0.5332], ["As", "8c", 0.1029, 0.1029, 0.1029], ["As", "8c", 0.4465, 0.4465, 0.4465], ["I", "24d", 0.0619, 0.7427, 0.6879]], "relaxed_in": "r²SCAN+rVV10", "starting_structure": "a measured one from the Crystallography Open Database"}, "values": {"band_gap_by_r²SCANh_in_eV": 2.35}, "notes_on_the_results": {"notes": ["Band gap (r²SCANh): 2.35 eV, indirect, from a point near k = (0.33, 0, 0) to Γ. At their nearest, the two edges' k-points lie 0.16 Å⁻¹ apart. The least direct gap is 2.37 eV, at Γ. Spin–orbit coupling, which is left out, may narrow this gap. In our tests on 207 iodides, pooled over methods from PBE and r²SCAN to hybrids and G₀W₀, it took 0.2 eV off the gap in the median, and up to 0.5. r²SCAN+rVV10's own gap is 1.82 eV, and its least direct gap is 1.85 eV. Here k is in the reciprocal axes of the conventional cell."]}, "run_times": {"this_calculation": ["r²SCANh single point with band energies (72 atoms, 4 k-points, bands at 1 k-point): 6.7 min on 32 vCPUs (Intel Xeon)."]}}